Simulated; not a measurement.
{"material": "amorphous SiO₂/largely crystalline HfO₂ with an oxide layer of 75% Pm and 25% W", "family": "dipole layers between amorphous silica and largely crystalline hafnia", "design": {"dopant": "W", "codopant": "Pm", "share": 75}, "added_cations_1e14_per_cm2": {"Pm": 5.44, "W": 1.81}, "method": "Learned potentials made this structure. NEP89 quenched the two films, and PET-MAD relaxed them, and then, with every mass set to 25 u, melted the middle of the stack at 5000 K, held it at 3200 K for 4.5 ps, cooled it to 1400 K in 9 ps and then to 100 K, and relaxed it. r²SCAN in our DFT code at 500 eV (PAW, Γ point, dipole correction) then relaxed it for up to 12 steps, towards 0.12 eV/Å. Atoms tagged 0 stayed where the potentials put them, and those tagged 2 moved as one body. The undoped stacks' and crystalline oxides' values were calculated beforehand in our DFT code, with the same PAW files. A threshold shift is the vacuum step of a blank, which is the same stack with a layer of HfO₂, less this stack's. The learned potential is poor for open 4f shells, so it melted La in place of Pm, and only the DFT relaxation tells the two apart. There Pm is trivalent, with its 4f electrons held in the core, so their levels are left out of the gap.", "check_against_measurements": "This method missed its check: for six elements, differences between mean shifts were 0.32 V off, where 0.25 was allowed and predicting no change gives 0.44. That supports a large change's direction, and not its size. The other quantities are unchecked. No measured shift was compared for Pm. No measured shift was compared for W.", "limits": "There is no silicon channel, gate metal or fixed charge, and the layer was put at the interface by hand. The potentials have no explicit long-range electrostatics. PET-MAD's energies favour large dipoles more than r²SCAN's do, so it probably exaggerates differences between layers. The slab's free faces can set its gap. The melt's height is fixed by an assumed volume for each oxide, which the added thickness mostly repeats.", "note": "This is one small glass. Its step scatters from glass to glass by 0.6 to 1.2 V, depending on the layer, so only the mean of many is a prediction. A state's shares are as our DFT code divides it among the atoms, and another division would give other shares.", "caution": "Some of these results are doubtful; see the notes after them.", "zero_of_the_shifts": "The blank only adds HfO₂ to HfO₂, which should shift nothing, yet its vacuum step lies 0.26 ± 0.05 V from that of the stack with no layer, for an unknown cause. So the zero of these shifts is unsure by about that much, and those from the blank were mostly more negative than the measured ones.", "threshold_shift_of_all_cells_V": {"mean": -0.418, "standard_error": 0.075, "cells": 128, "mean_from_the_stack_with_no_layer": -0.153}, "r2SCAN": {"vacuum_step_hafnia_less_silica_eV": -1.553, "slab_gap_eV": 3.1, "highest_filled_state_shares": {"O": 0.96, "Si": 0.03, "Hf": 0.0, "Pm": 0.01, "W": 0.0}, "lowest_empty_state_shares": {"O": 0.4, "Si": 0.0, "Hf": 0.03, "Pm": 0.04, "W": 0.54}, "threshold_shift_V": -0.308, "largest_force_left_eV_per_angstrom": 0.536, "dopants": {"Pm": {"effective_coordination_number": 5.79, "oxygen_bond_angstrom": 2.376, "share_of_its_oxygens_on_Si": 0.25, "share_of_its_oxygens_on_Hf": 0.57}, "W": {"effective_coordination_number": 4.22, "oxygen_bond_angstrom": 1.818, "share_of_its_oxygens_on_Si": 0.11, "share_of_its_oxygens_on_Hf": 0.22}}, "Si_O_Si_bridges": 45, "oxygens_on_one_Si": 6, "O_O_bonds": 0}, "structure_from_the_learned_potentials": {"cell_angstrom": [10.5, 10.5, 30.0], "elements": "O O O O Si O Si O O O O O Si O O Si Si Si O Si Si O O O Si O Si O O Si O O O Si O O O O O Si Si O O Si O O O O O Si Si O O O O O O Si Si O Si O O O Si Si O O Si O O Si O Hf Hf O O O O O O O O O O O O Hf O O Hf Hf O O O Hf Hf O O Hf O Hf Hf O Hf Hf Hf Hf O O Hf O Hf O O O O O O O O O O Hf O O O O Hf Hf Hf Hf O O O O Hf O Hf O O Hf O O O O Pm Pm O O Pm Pm O O Pm W O O O O O O Pm O O O W", "tags": "01001111001000010100011011110001001000001110110010001011111100011010110121211222221112211222122211121112112111222212111121112122211212222221211111111111111111111111111", "positions_angstrom": [[7.958, 3.794, 7.791], [6.238, 8.498, 10.176], [5.118, 6.359, 5.491], [9.864, 5.05, 6.24], [3.096, 9.23, 9.755], [0.953, 2.982, 10.05], [4.469, 4.134, 10.44], [6.488, 9.843, 12.401], [9.252, 0.925, 7.942], [0.346, 1.408, 5.809], [8.795, 3.12, 14.323], [6.62, 9.999, 7.805], [1.799, 3.466, 8.753], [5.679, 4.941, 7.58], [5.818, 0.955, 5.632], [0.591, 7.294, 12.099], [1.825, 1.175, 6.487], [6.239, 8.321, 11.793], [1.164, 7.209, 6.698], [4.845, 2.131, 6.182], [5.746, 4.946, 5.947], [5.956, 3.777, 9.83], [7.209, 2.002, 12.421], [1.703, 10.051, 6.492], [2.614, 0.367, 12.423], [4.76, 7.872, 12.416], [8.376, 6.114, 11.918], [7.856, 4.625, 12.292], [5.318, 7.782, 7.82], [0.31, 5.913, 7.272], [3.46, 8.271, 6.146], [4.04, 1.05, 12.702], [8.858, 8.914, 8.971], [5.643, 9.071, 8.754], [3.543, 7.761, 10.185], [2.117, 8.838, 8.571], [7.311, 4.863, 5.482], [4.976, 3.59, 5.43], [1.847, 2.175, 7.775], [2.095, 8.552, 6.972], [9.456, 7.488, 9.558], [0.396, 8.462, 13.134], [7.814, 0.421, 10.335], [9.296, 1.217, 6.313], [9.924, 6.178, 12.448], [3.292, 3.85, 9.347], [4.357, 10.012, 9.072], [9.771, 6.56, 8.297], [8.401, 6.531, 10.345], [6.4, 3.652, 8.264], [5.002, 7.804, 6.22], [8.697, 2.614, 5.737], [0.245, 7.72, 10.538], [8.28, 0.032, 5.763], [10.343, 0.552, 10.182], [8.948, 0.082, 12.82], [4.449, 5.635, 11.056], [9.045, 0.045, 9.312], [7.664, 0.489, 11.977], [2.174, 6.74, 12.182], [6.719, 10.214, 6.168], [3.318, 1.574, 5.909], [5.481, 2.404, 7.693], [1.277, 1.327, 12.226], [0.279, 1.878, 11.031], [8.514, 4.124, 6.294], [2.563, 10.018, 11.033], [6.064, 8.851, 5.543], [8.382, 3.132, 12.768], [7.314, 7.277, 12.438], [1.253, 4.799, 8.004], [3.665, 6.946, 11.547], [6.27, 2.391, 22.746], [8.721, 9.387, 20.416], [7.735, 2.389, 24.138], [9.814, 9.631, 18.626], [10.067, 4.127, 20.889], [1.017, 5.892, 22.749], [1.017, 9.396, 22.746], [1.02, 2.395, 22.755], [8.993, 9.405, 22.548], [3.781, 7.645, 24.505], [7.154, 5.946, 18.804], [7.542, 4.021, 20.386], [7.434, 9.037, 18.568], [6.587, 4.137, 24.568], [3.744, 9.406, 22.549], [0.855, 0.692, 19.149], [4.201, 0.454, 16.649], [3.779, 4.143, 24.515], [5.157, 7.64, 23.039], [7.74, 5.888, 24.137], [2.304, 4.127, 20.703], [1.342, 7.644, 24.558], [8.995, 2.392, 22.556], [5.151, 0.642, 23.038], [5.832, 4.235, 18.739], [1.892, 9.373, 19.128], [4.643, 6.216, 18.816], [10.401, 0.645, 23.04], [4.802, 0.575, 20.852], [2.937, 9.4, 17.256], [3.434, 9.426, 20.538], [6.592, 7.64, 24.564], [3.451, 5.82, 20.454], [6.062, 7.603, 19.304], [7.74, 9.393, 24.134], [3.452, 2.379, 20.498], [9.313, 0.732, 16.477], [2.285, 0.677, 20.679], [2.489, 5.892, 24.134], [6.267, 9.391, 22.749], [2.488, 2.393, 24.143], [9.027, 4.144, 24.512], [2.093, 5.744, 18.814], [1.336, 0.642, 24.567], [9.922, 2.368, 18.89], [4.204, 3.318, 11.807], [4.891, 7.706, 20.949], [7.632, 0.685, 20.187], [9.026, 0.641, 24.513], [10.131, 7.809, 20.761], [4.88, 4.224, 20.748], [8.596, 5.798, 20.384], [6.584, 0.642, 24.564], [10.105, 0.564, 20.88], [3.778, 0.645, 24.511], [1.339, 4.146, 24.57], [10.404, 7.645, 23.036], [8.678, 2.387, 20.476], [0.963, 7.445, 19.116], [10.403, 4.141, 23.044], [10.015, 5.866, 18.945], [8.994, 5.894, 22.552], [9.032, 7.646, 24.505], [3.747, 5.89, 22.552], [2.488, 9.396, 24.133], [3.744, 2.397, 22.557], [5.152, 4.138, 23.043], [4.002, 8.286, 15.92], [6.268, 5.888, 22.753], [0.82, 4.135, 19.16], [4.491, 9.142, 18.752], [7.568, 7.639, 20.707], [9.607, 2.7, 11.768], [5.174, 2.267, 14.745], [0.099, 10.267, 14.276], [2.983, 2.496, 16.777], [2.458, 2.553, 14.38], [7.145, 2.908, 17.91], [4.881, 10.142, 14.546], [9.124, 3.158, 16.57], [4.561, 4.333, 17.13], [2.0, 2.404, 18.952], [3.321, 6.116, 16.448], [4.01, 3.052, 13.658], [9.318, 8.545, 15.95], [4.611, 2.454, 18.871], [0.814, 3.903, 17.09], [6.948, 10.041, 16.295], [2.447, 10.054, 13.821], [3.978, 4.726, 14.283], [5.968, 0.703, 18.426], [2.352, 7.533, 20.64], [1.566, 0.441, 17.147], [1.677, 7.758, 17.201], [8.574, 9.68, 17.017]]}, "structure_after_r2SCAN": {"cell_angstrom": [10.5, 10.5, 30.0], "elements": "O O O O Si O Si O O O O O Si O O Si Si Si O Si Si O O O Si O Si O O Si O O O Si O O O O O Si Si O O Si O O O O O Si Si O O O O O O Si Si O Si O O O Si Si O O Si O O Si O Hf Hf O O O O O O O O O O O O Hf O O Hf Hf O O O Hf Hf O O Hf O Hf Hf O Hf Hf Hf Hf O O Hf O Hf O O O O O O O O O O Hf O O O O Hf Hf Hf Hf O O O O Hf O Hf O O Hf O O O O Pm Pm O O Pm Pm O O Pm W O O O O O O Pm O O O W", "tags": "01001111001000010100011011110001001000001110110010001011111100011010110121211222221112211222122211121112112111222212111121112122211212222221211111111111111111111111111", "positions_angstrom": [[7.958, 3.794, 7.791], [6.151, 8.41, 10.166], [5.118, 6.359, 5.491], [9.864, 5.05, 6.24], [3.012, 9.405, 9.764], [0.87, 3.038, 9.998], [4.47, 4.157, 10.38], [6.273, 9.798, 12.332], [9.252, 0.925, 7.942], [0.346, 1.408, 5.809], [8.508, 3.097, 13.976], [6.62, 9.999, 7.805], [1.799, 3.466, 8.753], [5.679, 4.941, 7.58], [5.818, 0.955, 5.632], [0.455, 7.021, 12.116], [1.825, 1.175, 6.487], [6.148, 8.242, 11.774], [1.164, 7.209, 6.698], [4.845, 2.131, 6.182], [5.746, 4.946, 5.947], [5.964, 3.804, 9.814], [6.95, 1.938, 12.179], [1.703, 10.051, 6.492], [2.31, 0.597, 12.339], [4.703, 7.758, 12.488], [8.215, 6.028, 11.77], [7.511, 4.604, 12.043], [5.318, 7.782, 7.82], [0.31, 5.913, 7.272], [3.46, 8.271, 6.146], [3.693, 1.201, 12.937], [8.858, 8.914, 8.971], [5.643, 9.071, 8.754], [3.307, 8.014, 10.483], [2.117, 8.838, 8.571], [7.311, 4.863, 5.482], [4.976, 3.59, 5.43], [1.847, 2.175, 7.775], [2.095, 8.552, 6.972], [9.411, 7.478, 9.551], [0.231, 7.966, 13.352], [7.668, 0.348, 10.225], [9.296, 1.217, 6.313], [9.77, 5.876, 12.263], [3.292, 3.809, 9.316], [4.357, 10.012, 9.072], [9.771, 6.56, 8.297], [8.274, 6.542, 10.234], [6.4, 3.652, 8.264], [5.002, 7.804, 6.22], [8.697, 2.614, 5.737], [0.138, 7.676, 10.625], [8.28, 0.032, 5.763], [10.242, 0.567, 10.188], [8.756, 0.027, 12.665], [4.342, 5.703, 10.867], [8.979, 0.038, 9.29], [7.455, 0.428, 11.856], [2.062, 6.498, 12.175], [6.719, 10.214, 6.168], [3.318, 1.574, 5.909], [5.481, 2.404, 7.693], [1.014, 1.585, 12.231], [0.087, 1.977, 10.934], [8.514, 4.124, 6.294], [2.466, 10.495, 10.816], [6.064, 8.851, 5.543], [8.074, 3.114, 12.452], [7.275, 7.251, 12.387], [1.253, 4.799, 8.004], [3.543, 6.897, 11.59], [5.402, 1.926, 22.046], [7.898, 8.936, 19.742], [6.866, 1.924, 23.439], [9.006, 9.193, 17.924], [9.199, 3.678, 20.177], [0.148, 5.426, 22.05], [0.149, 8.931, 22.046], [0.151, 1.93, 22.056], [8.124, 8.94, 21.849], [2.912, 7.18, 23.805], [6.339, 5.483, 18.132], [6.669, 3.711, 19.911], [6.622, 8.608, 17.884], [5.719, 3.672, 23.868], [2.876, 8.941, 21.85], [0.017, 0.215, 18.51], [3.493, 0.1, 16.088], [2.911, 3.678, 23.816], [4.288, 7.175, 22.34], [6.871, 5.423, 23.438], [1.476, 3.662, 20.037], [0.474, 7.179, 23.858], [8.127, 1.927, 21.857], [4.282, 0.177, 22.338], [5.041, 3.768, 18.201], [1.087, 8.928, 18.392], [3.816, 5.82, 18.115], [9.533, 0.179, 22.341], [3.962, 0.11, 20.155], [2.248, 8.963, 16.571], [2.58, 8.946, 19.847], [5.724, 7.174, 23.864], [2.614, 5.378, 19.748], [5.255, 7.164, 18.62], [6.871, 8.928, 23.435], [2.598, 1.896, 19.822], [8.587, 0.388, 15.871], [1.44, 0.187, 20.033], [1.621, 5.426, 23.435], [5.398, 8.926, 22.05], [1.619, 1.928, 23.444], [8.158, 3.678, 23.812], [1.286, 5.251, 18.119], [0.467, 0.176, 23.868], [9.122, 1.884, 18.277], [4.281, 3.308, 11.73], [4.037, 7.226, 20.251], [6.788, 0.191, 19.604], [8.158, 0.176, 23.814], [9.278, 7.3, 20.026], [4.031, 3.776, 20.063], [7.807, 5.409, 19.701], [5.716, 0.177, 23.864], [9.298, 0.031, 20.183], [2.909, 0.179, 23.812], [0.47, 3.68, 23.87], [9.536, 7.179, 22.336], [7.708, 2.015, 19.701], [0.175, 6.954, 18.349], [9.535, 3.676, 22.344], [9.209, 5.394, 18.209], [8.126, 5.429, 21.852], [8.163, 7.18, 23.806], [2.878, 5.424, 21.852], [1.62, 8.931, 23.434], [2.876, 1.931, 21.858], [4.283, 3.673, 22.344], [3.432, 7.908, 15.329], [5.4, 5.422, 22.053], [0.009, 3.659, 18.518], [3.719, 8.725, 18.109], [6.712, 7.203, 20.041], [9.287, 2.769, 11.426], [5.301, 2.484, 14.601], [-0.251, 9.901, 14.138], [2.258, 2.04, 16.27], [2.442, 3.235, 14.297], [6.481, 2.312, 17.761], [4.392, 9.74, 14.167], [8.356, 2.734, 16.095], [3.828, 3.859, 16.585], [1.174, 1.898, 18.307], [2.783, 5.692, 15.756], [4.121, 3.295, 13.605], [8.448, 8.236, 15.26], [3.778, 1.98, 18.215], [-0.01, 3.324, 16.495], [6.138, 9.86, 15.766], [2.002, 9.981, 13.492], [4.308, 5.047, 13.928], [5.127, 0.232, 17.942], [1.492, 7.073, 19.915], [0.8, -0.048, 16.34], [1.062, 7.266, 16.505], [7.778, 9.357, 16.384]]}, "notes_on_the_results": {"known_limit": "Where our DFT code holds a lanthanide's 4f shell in the core, it uses pslibrary's PAW files with an added f projector. That projector was set by agreement with VASP, so a repeat in VASP isn't wholly independent. "}, "run_times": ["melt and quench of 2 cells with the learned potential PET-MAD, 64 runs (167 atoms): 3,200 to 5,192 s each on 4 vCPUs (AMD EPYC, Intel Xeon).", "r²SCAN relaxation in our DFT code, 128 runs (167 atoms): 168 to 844 s each on 16 vCPUs (AMD EPYC, Intel Xeon).", "HSE06 single point in our DFT code, 4 runs (167 atoms): 476 to 1,114 s each on 16 vCPUs (AMD EPYC, Intel Xeon)."]}